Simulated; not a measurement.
{"formula": "Cs3CeY2S6", "space_group": "C2/m", "property": "relaxed structure and formation energy", "method": {"name": "r²SCAN+rVV10", "program": "dft", "known_error": "On compounds with a large volume per atom in our tests, it missed measured formation enthalpies by 0.06 eV per atom and volumes by 1.7% on average. Its competing phases and elements may have used any of our builds. Put on one zero, their energies agreed within 0.13 meV per atom in nine of ten, but about one magnetic run in fifty ended in another state."}, "notes": ["A learned potential took the relaxation's first steps, and DFT finished it. No distortion of lower symmetry was looked for, except any that an order of spins or orbitals brings, so the crystal may be unstable against one.", "The hull is built from a list of measured and predicted phases of these elements, in the same method. Most of those were relaxed by a learned potential and then loosely by DFT, which in a few left the potential's cell as it was.", "In our tests the cohesive energies of 22 transition metals missed by 0.4 eV per atom on average, and a compound carries its elements' errors in proportion.", "A label such as Cs1 counts that element's sites, in the structure's order.", "The formation energy is relative to bcc Cs, fcc Ce, hcp Y (ferromagnetic in r²SCAN+rVV10, unlike the real metal; the moments lower that metal by about 40 meV per Y atom) and orthorhombic S₈.", "Our list of phases has no other structure of this formula, so none was compared.", "r²SCAN leaves the 4f electron of trivalent Ce at the Fermi level, which can make an insulator a metal. A partly filled 4f shell has several states in r²SCAN, and a calculation can end in one that is up to 0.1 eV per atom above the lowest.", "Beside the open 4f shell of trivalent Ce, Eu or Yb, the gap in r²SCAN+rVV10 usually opens at the 4f levels, and was 4 to 8 times too narrow in our tests on five oxides.", "r²SCAN+rVV10 can choose the wrong magnetic order, or give one to a crystal that really has none.", "The moment on Ce is the spin alone, without the orbital moment, which opposes the spin and is usually larger."], "caution": "Some of these results are doubtful; see the notes after them.", "structure": {"cell": {"a": 7.149, "b": 12.382, "c": 8.37, "beta": 106.55}, "sites": [["Cs", "2a", 0, 0, 0], ["Cs", "4g", 0, 0.3353, 0], ["Ce", "2d", 0, 0.5, 0.5], ["Y", "4h", 0, 0.1668, 0.5], ["S", "4i", 0.2184, 0, 0.684], ["S", "8j", 0.2332, 0.3285, 0.6848]], "relaxed_in": "r²SCAN+rVV10", "before_relaxation": {"source": "a calculated one from the Alexandria database", "space_group": "C2/m", "cell": {"a": 7.218, "b": 12.502, "c": 8.412, "beta": 106.62}, "sites": [["Cs", "2a", 0, 0, 0], ["Cs", "4g", 0, 0.3338, 0], ["Ce", "2d", 0, 0.5, 0.5], ["Y", "4h", 0, 0.1667, 0.5], ["S", "4i", 0.2199, 0, 0.6825], ["S", "8j", 0.2314, 0.3295, 0.6828]]}}, "values": {"formation_energy_eV_per_atom": -2.158, "energy_above_hull_meV_per_atom": 6, "cohesive_energy_eV_per_atom": 4.98, "band_gap_eV": 0.58, "gap_is_direct": true, "least_direct_gap_eV": 0.58, "density_g_per_cm3": 4.25, "volume_Å3_per_atom": 29.59, "magnetic_order": "ferromagnetic", "kind_of_order_is_decided_in_this_method": false, "net_moment_μB_per_formula_unit": 1.0, "dimensions_of_bonding": 3, "is_polar": false, "nearest_neighbours_Å": {"Y–S": 2.78, "Ce–S": 2.86, "Cs–S": 3.43}, "neighbours": {"Cs1": "6 S (2 at 3.43 and 4 at 3.50 Å)", "Cs2": "6 S (2 at 3.44, 2 at 3.49 and 2 at 3.50 Å)", "Ce": "6 S (2 at 2.86 and 4 at 2.87 Å) [CeS₆ octahedron, angles 84 to 96°]", "Y": "6 S at 2.78 Å [YS₆ octahedron, angles 84 to 94°]", "S1": "2 Y at 2.78 Å, 1 Ce at 2.86 Å and 3 Cs (1 at 3.43 and 2 at 3.49 Å)", "S2": "2 Y at 2.78 Å, 1 Ce at 2.87 Å and 3 Cs (1 at 3.44 and 2 at 3.50 Å)"}, "lowest_mixture_of_other_formulas": [{"formula": "CsYS2", "space_group": "P6_3/mmc", "share_of_atoms": 0.667, "formation_energy_eV_per_atom": -2.181, "structure_is_by_analogy": true}, {"formula": "CsCeS2", "space_group": "P6_3/mmc", "share_of_atoms": 0.333, "formation_energy_eV_per_atom": -2.132, "structure_is_by_analogy": true}], "energy_above_that_mixture_meV_per_atom": 6}, "notes_on_the_results": {"notes": ["Another state ties with parallel spins, which are shown by convention.", "Through its 6 S, Ce shares edges with 6 Y. Through its 6 S, Y shares edges with 3 Ce and 3 Y. That count leaves out Cs.", "The magnetic order is undecided, since the lowest states are too close to rank with confidence. The spins lie 7.1 Å or more apart and hardly couple, so they would be paramagnetic at all but the lowest temperatures.", "The band gap is direct, at the zone-boundary point k = (0, 1, 0). Both edges of the gap belong to the majority spin. The valence bands are as high at Γ, to within 0.01 eV. Here k is in the reciprocal axes of the conventional cell."]}, "run_times": {"relaxation_and_ground_state": ["The learned potential PET-MAD, first guess at the structure, which DFT may not use (12 atoms): 15 s on 4 vCPUs (Intel Xeon).", "r²SCAN+rVV10 single point, 2 runs (12 atoms): 18 s (63 k-points, light settings) and 23 s (30 k-points, spin-polarised) on 4 vCPUs (Intel Xeon).", "r²SCAN+rVV10 single point, 7 runs (spin-polarised): from 9 s (12 atoms, 4×4×4 k-mesh, light settings) to 21 s (24 atoms, 32 k-points, light settings) on 16 vCPUs, summing to 1.9 min.", "r²SCAN+rVV10 relaxation (12 atoms, 48 k-points, spin-polarised, 4 steps): 18 s on 16 vCPUs (Intel Xeon).", "r²SCAN+rVV10 single point, 3 runs (24 atoms, spin-polarised): from 16 s (32 k-points, light settings) to 97 s (54 k-points) on 16 vCPUs (Intel Xeon), summing to 2.4 min.", "r²SCAN+rVV10 single point with band energies, 3 runs (12 atoms, 108 k-points, spin-polarised): from 21 s (bands at 34 k-points) to 35 s (bands at 136 k-points) on 16 vCPUs (Intel Xeon), summing to 78 s.", "Together these used 97 vCPU-minutes."]}}